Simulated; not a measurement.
{"formula": "NaAg2RhCl8", "space_group": "P-1", "property": "band gap", "method": {"name": "HSE06, without phonons or spin–orbit coupling", "program": "dft", "known_error": "We have no test on such magnets, and in our tests on 44 magnetic insulators of 3d metals HSE06 missed the measured gap by 0.7 eV on average."}, "notes": ["HSE06's band edges were sought on its k-mesh, at points where the ground state's bands lie at or near their edges, and where its own levels pointed to a narrower gap. So a place that symmetry doesn't fix is usually taken from those bands, and is only rough.", "Coordinates of k are in the reciprocal axes of the conventional cell.", "The remaining notes are on the crystal's structure and ground state.", "r²SCAN+rVV10 can choose the wrong magnetic order, or give one to a crystal that really has none."], "values": {"band_gap_eV": 1.38, "gap_type": "indirect", "valence_top_at": "near k = (0.19, −0.19, 0)", "conduction_bottom_at": "zone-boundary point k = (0, 0.5, −0.5)", "least_direct_gap_eV": 1.49, "least_direct_gap_at": "zone-boundary point k = (−0.5, 0.5, 0.5)", "sizes_of_the_largest_moments_within_atomic_spheres_μB": {"Ag": 0.4, "Cl": 0.15}}, "structure": {"cell": {"a": 5.915, "b": 6.359, "c": 7.751, "alpha": 92.56, "beta": 93.21, "gamma": 108.54}, "sites": [["Na", "1a", 0, 0, 0], ["Ag", "2i", 0.0025, 0.4885, 0.7516], ["Rh", "1b", 0, 0, 0.5], ["Cl", "2i", 0.2255, 0.2388, 0.306], ["Cl", "2i", 0.2467, 0.224, 0.7318], ["Cl", "2i", 0.2467, 0.7776, 0.4799], ["Cl", "2i", 0.2714, 0.7251, 0.9786]], "relaxed_in": "r²SCAN+rVV10", "starting_structure": "a calculated one from the Alexandria database"}, "ground_state": {"method": "r²SCAN+rVV10", "program": "dft", "energy_above_hull_meV_per_atom": 18, "band_gap_eV": 0.39, "magnetic_order": "antiferromagnetic"}, "run_times": {"this_property": ["HSE06 single point with band energies (12 atoms, 30 k-points, bands at 11 k-points, spin-polarised): 69 s on 16 vCPUs (Intel Xeon)."]}}